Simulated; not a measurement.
{"formula": "In2SnBi3", "space_group": "P2_1/m", "property": "relaxed structure and formation energy", "method": {"name": "r²SCAN+rVV10", "program": "dft"}, "notes": ["A learned potential took the relaxation's first steps, and DFT finished it. No distortion of lower symmetry was looked for, except any that an order of spins or orbitals brings, so the crystal may be unstable against one.", "The values with spin–orbit coupling rest on a further run, with no atom moved. All the others leave it out.", "The hull is built from a list of measured and predicted phases of these elements, in the same method. Most of those were relaxed by a learned potential and then loosely by DFT, which in a few left the potential's cell as it was.", "Without spin–orbit coupling, which lowers free atoms of Tl, Pb, Bi and Po, the cohesive energy is too high.", "The states at the Fermi level are averaged over about 0.1 eV.", "A label such as In1 counts that element's sites, in the structure's order.", "The formation energy is relative to fcc In, grey Sn and rhombohedral Bi.", "Our list of phases has no other structure of this formula, so none was compared."], "structure": {"cell": {"a": 7.095, "b": 5.567, "c": 9.229, "beta": 104.07}, "sites": [["In", "2e", 0.082, 0.25, 0.3227], ["In", "2e", 0.7689, 0.25, 1.0117], ["Sn", "2e", 0.0749, 0.25, 0.8353], ["Bi", "2e", 0.413, 0.25, 0.6734], ["Bi", "2e", 0.4106, 0.25, 0.1535], ["Bi", "2e", 0.7672, 0.25, 0.5063]], "relaxed_in": "r²SCAN+rVV10", "before_relaxation": {"source": "a calculated one from the Alexandria database", "space_group": "P2_1/m", "cell": {"a": 7.167, "b": 5.679, "c": 9.381, "beta": 104.68}, "sites": [["In", "2e", 0.0774, 0.25, 0.3129], ["In", "2e", 0.7601, 0.25, 0.9983], ["Sn", "2e", 0.0861, 0.25, 0.8398], ["Bi", "2e", 0.4074, 0.25, 0.6622], ["Bi", "2e", 0.4215, 0.25, 0.1596], ["Bi", "2e", 0.7731, 0.25, 0.5071]]}}, "values": {"formation_energy_eV_per_atom": 0.04, "energy_above_hull_meV_per_atom": 67, "cohesive_energy_eV_per_atom": 2.69, "band_gap_eV": 0.0, "states_at_fermi_level_per_eV_per_atom": 0.48, "unenhanced_sommerfeld_coefficient_mJ_per_K2_per_mol_of_atoms": 1.12, "density_g_per_cm3": 9.16, "volume_Å3_per_atom": 29.46, "magnetic_order": "none", "formation_energy_with_spin_orbit_eV_per_atom": 0.037, "band_gap_with_spin_orbit_eV": 0.0, "states_at_fermi_level_with_spin_orbit_per_eV_per_atom": 0.46, "dimensions_of_bonding": 3, "is_polar": false, "nearest_neighbours_Å": {"In–Sn": 3.01, "In–Bi": 3.11, "Sn–Bi": 3.12}, "neighbours": {"In1": "5 Bi (2 at 3.11, 2 at 3.25 and 1 at 3.51 Å), 1 In at 3.17 Å and 2 Sn at 3.21 Å", "In2": "3 Sn (1 at 3.01 and 2 at 3.20 Å), 4 Bi (1 at 3.13, 2 at 3.28 and 1 at 3.51 Å) and 1 In at 3.17 Å", "Sn": "5 In (1 at 3.01, 2 at 3.20 and 2 at 3.21 Å) and 3 Bi (1 at 3.12, 1 at 3.28 and 1 at 3.30 Å)", "Bi1": "1 Sn at 3.12 Å, 5 Bi (1 at 3.25, 2 at 3.30 and 2 at 3.33 Å) and 2 In at 3.51 Å", "Bi2": "4 In (1 at 3.11, 1 at 3.13 and 2 at 3.28 Å), 1 Sn at 3.30 Å and 3 Bi (2 at 3.30 and 1 at 3.61 Å)", "Bi3": "3 In (1 at 3.11 and 2 at 3.25 Å), 4 Bi (1 at 3.25, 2 at 3.33 and 1 at 3.61 Å) and 1 Sn at 3.28 Å"}, "lowest_mixture_of_other_formulas": [{"formula": "InBi", "space_group": "F-43m", "share_of_atoms": 0.667, "formation_energy_eV_per_atom": -0.04, "structure_is_from": "the Materials Project"}, {"formula": "Bi", "share_of_atoms": 0.167}, {"formula": "Sn", "share_of_atoms": 0.167}], "energy_above_that_mixture_meV_per_atom": 67}, "notes_on_the_results": {"notes": ["The InBi in the mixture lies 13 meV per atom below a measured form, which is in space group P4/nmm (COD 9008957).", "No moments survive from a start with parallel spins."], "on_the_method": {"known_error": "On compounds with a large volume per atom in our tests, it missed measured formation enthalpies by 0.06 eV per atom and volumes by 1.7% on average. Its competing phases and elements may have used any of our builds. Put on one zero, their energies agreed within 0.13 meV per atom in nine of ten, but about one magnetic run in fifty ended in another state."}}, "run_times": {"relaxation_and_ground_state": ["The learned potential PET-MAD, first guess at the structure, which DFT may not use (12 atoms): 14 s on 4 vCPUs (AMD EPYC).", "r²SCAN+rVV10 single point (12 atoms, 24 k-points, spin-polarised): 19 s on 4 vCPUs (AMD EPYC).", "r²SCAN+rVV10 single point, 3 runs (12 atoms): from 9 s (96 k-points, light settings) to 13 s (252 k-points) on 16 vCPUs (AMD EPYC), summing to 33 s.", "r²SCAN+rVV10 relaxation, 2 runs (12 atoms): 20 s (120 k-points, 6 steps) and 26 s (252 k-points, 5 steps) on 16 vCPUs (AMD EPYC).", "r²SCAN+rVV10 single point with band energies (12 atoms, 120 k-points, bands at 195 k-points): 19 s on 16 vCPUs (AMD EPYC).", "r²SCAN+rVV10 single point with density of states (12 atoms, 64 k-points, 512-point k-mesh for the density of states): 18 s on 16 vCPUs (AMD EPYC).", "r²SCAN+rVV10+SOC single point with density of states (12 atoms, 64 k-points, 512-point k-mesh for the density of states): 62 s on 16 vCPUs (AMD EPYC).", "Together these used 50 vCPU-minutes."]}}